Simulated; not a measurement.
{"step": "CuO(cod)* → CuO* + cod*", "abbreviations": {"cod": "1,5-cyclooctadiene, C8H12"}, "face": "Cu(111)", "about": "Part of a network of reactions for the thermal atomic layer deposition of Cu on itself. The slab was cut from the crystal at rev-vdW-DF2's lattice (a = 3.608 Å), and is 6.2 Å thick, with its lowest 50% of atoms held. In rev-vdW-DF2's tests of this slab with Cl, CO and an adatom, a finer k-mesh than the energies' moved an energy of adsorption by up to 0.02 eV (1.4%), a wider cell (where the site was the same) by 0.03 eV (2.2%), and more held layers by 0.04 eV (3.0%), where the percentages are of those energies' mean size.", "method": "Plane-wave PAW DFT in our DFT code. rev-vdW-DF2 made the structures and vibrations, from starts that learned potentials proposed, and r²SCAN+rVV10, optB88-vdW and RPBE are single points on those structures. optB88-vdW is close kin to rev-vdW-DF2, so their agreement shows little, and RPBE has no dispersion, so it binds large fragments too weakly. A star marks what is adsorbed. Each fragment is alone in its cell on a clean face, where a film that grows is crowded and rough. Energies are electronic, with no zero-point energy unless they say so. The slab is Cu100, with its lowest 50 atoms held, in a cell of 1.41 nm² by 25 Å, with a dipole correction. Its k-mesh is 2×2 shifted for structures and 3×3 shifted for energies, which are extrapolated from a Gaussian smearing of 0.2 eV. Each energy had a search for lower electronic states. rev-vdW-DF2's also tested for a magnet, and the other methods have spin only where it found one. Wavenumbers are with the slab held still, so by the reduced mass the stretch of a bond to one of its atoms is too low, by up to about half where that atom is much the lighter. Reactants and products are each at their lowest found, and apart, from runs that aren't among those timed here. Atoms count as bonded within 1.22 times the sum of their covalent radii plus 0.1 Å, and hollows of different stacking aren't told apart.", "search": "The learned potential PET-MAD began 32 scans, and refined the lowest, which it also tried at 24 other places. Another learned potential climbed from 32 copies of the lowest tops. DFT tried 4 of the lowest paths, and a lower one may exist. Moves between sites and conformers are taken to be faster than the step. One calculator jumped between all these structures, which is the likely cause of any warning on its trajectory's energy.", "known_errors": ["Against 15 barriers of small molecules on Ru, Rh, Ir and NiAl, derived from measurements (three are those of functionals that match molecular beams, one of them RPBE), the mean absolute error was 0.41 eV (46% of the mean size) in rev-vdW-DF2, 0.50 (55%) in r²SCAN+rVV10, 0.35 (39%) in optB88-vdW and 0.16 (18%) in RPBE. On average rev-vdW-DF2 put the 7 from the gas 0.56 eV (77%) too low, the 5 splittings on the surface 0.29 eV (31%) too low and the 3 recombinations 0.28 eV (22%) too high. In rev-vdW-DF2, 29 differences between them of over 0.2 eV (0.87 on average) were 58% off, and 86% had the right sign. So rev-vdW-DF2 missed our pass mark (0.2 eV and 25%, with differences under 50% off and 85% right in sign). RPBE met it. Trends between faces are barely tested. No measured case had a halogen, a precursor or a large ligand, or was on Mo or a silicide.", "In all 26 whole reactions that were checked against tabulated enthalpies (of metal halides, carbonyls and RuO₄), all four methods put the way from the gaseous precursor to the film too far uphill, by a mean 1.6 to 1.9 eV a molecule (47% to 57% of the mean size). Their spread doesn't show this error, and how it's shared among the steps is unknown.", "A random 162 steps were searched again on PET-MAD alone, about three times as hard and from another seed. In rev-vdW-DF2 its top was over 0.1 eV lower (about 14% of a typical barrier) in 24, and that much higher in 11. Only 10 of the lower ones were converged saddles that lead to the products, and those were at most 0.5 eV lower.", "As a test of the program alone, VASP made r²SCAN+rVV10 single points on the same structures for 1099 steps of smaller fragments without spin. Its barriers differed from our DFT code's by a mean 0.004 eV (0.6% of their mean size), and by at most 0.03."], "outcome": "The top is a saddle that was converged on DFT's forces, with a negative curvature along its mode. DFT relaxations from its two sides gave the structures before and after it. Those could stop at 0.05 eV/Å, so either may be a shelf and no true minimum.", "top_above_the_reactants_eV": {"rev-vdW-DF2": 1.14, "r²SCAN+rVV10": 1.23, "optB88-vdW": 1.05, "RPBE": 1.18, "range": "0.18 eV, 16% of their mean size (0.18 eV without RPBE)"}, "reaction_energy_eV": {"rev-vdW-DF2": 1.11, "r²SCAN+rVV10": 1.22, "optB88-vdW": 1.03, "RPBE": 1.11, "range": "0.19 eV, 17% of their mean size (0.19 eV without RPBE)", "signs": "agree"}, "rates": {"about": "By transition-state theory, at kT/h over the highest in free energy of the top and the two sides, with no tunnelling, diffusion or count of equivalent paths. Where two fragments meet, a constant is per site, and is to be multiplied by both coverages. The adsorbate's atoms vibrate harmonically on a rigid slab, with imaginary modes and those under 50 cm⁻¹ raised to that, which understates the entropy of what is loosely bound.", "°C": [200, 300, 400], "forward": {"rev-vdW-DF2_zero_point_change_to_the_top_eV": -0.05, "rev-vdW-DF2_prefactor_over_the_top_at_300_°C_per_s": "1.6e+13", "log10_rate_constant_per_s": {"rev-vdW-DF2": [1.6, 3.7, 5.1], "r²SCAN+rVV10": [0.6, 2.8, 4.4], "optB88-vdW": [2.5, 4.4, 5.8], "RPBE": [1.2, 3.3, 4.8], "range": [1.9, 1.6, 1.4], "range_without_RPBE": [1.9, 1.6, 1.4]}}, "backward": {"rev-vdW-DF2_zero_point_change_to_the_top_eV": 0.0, "rev-vdW-DF2_prefactor_over_the_top_at_300_°C_per_s": "2.4e+12", "log10_rate_constant_per_s": {"rev-vdW-DF2": [12.1, 12.2, 12.2], "r²SCAN+rVV10": [12.3, 12.3, 12.3], "optB88-vdW": [12.2, 12.2, 12.3], "RPBE": [11.7, 11.8, 11.9], "range": [0.6, 0.5, 0.4], "range_without_RPBE": [0.2, 0.1, 0.1]}}}, "in_rev-vdW-DF2": {"apart": {"CuO(cod)*": "Cu to 3 Cu; O to 3 Cu", "CuO*": "Cu to 3 Cu; O to 3 Cu", "cod*": "no bond to the slab"}, "along_the_path": {"before": {"eV_against_the_top_on_the_structures_mesh": -1.12, "parting_Cu1–C4_Å": 2.09, "bonded": "Cu to 2 Cu; O to 3 Cu"}, "top": {"eV_against_the_top_on_the_structures_mesh": 0.0, "parting_Cu1–C4_Å": 3.84, "bonded": "Cu to 3 Cu; O to 3 Cu"}, "after": {"eV_against_the_top_on_the_structures_mesh": -0.06, "parting_Cu1–C4_Å": 4.44, "bonded": "Cu to 3 Cu; O to 3 Cu"}}, "at_the_top": {"bonds_to_the_slab_Å": {"Cu1–Cu(s)": [2.33, 2.52, 2.54], "O22–Cu(s)": [1.96, 2.01, 2.02]}, "own_bonds_Å": {"C2–C4": 1.34, "C4–C6": 1.51, "C6–C9": 1.54, "C9–C12": 1.5, "C12–C14": 1.35, "C14–C16": 1.51, "C2–C19": 1.5, "C16–C19": 1.54, "Cu1–O22": 1.9}, "bader_charge_e": -0.67, "bader_charges_e": {"Cu1": 0.32, "C2": -0.06, "C4": -0.05, "C6": 0.06, "C9": 0.04, "C12": -0.07, "C14": -0.05, "C16": 0.06, "C19": 0.04, "O22": -1.01}, "work_function_eV": {"clean": 5.04, "with_it": 4.35}, "d_band_centre_of_the_bonded_atoms_when_clean_eV": -2.45, "largest_move_of_a_slab_atom_Å": 0.14, "wavenumbers_cm-1": "26 27 36 41 53 56 97 124 130 160 227 229 235 266 304 337 340 439 447 497 631 649 701 711 774 817 823 880 888 952 966 981 986 1003 1058 1084 1136 1170 1195 1226 1249 1256 1301 1302 1334 1347 1380 1383 1391 1397 1431 1466 1633 1643 2823 2829 2905 2907 2940 2951 2953 2957 2979 2991 3003 3012", "structure_Å": "Cu1 0.00 0.00 1.88; C2 2.78 -3.87 3.00; H3 2.02 -4.42 2.42; C4 2.49 -2.58 3.26; H5 1.55 -2.21 2.84; C6 3.26 -1.57 4.08; H7 2.56 -0.77 4.37; H8 3.61 -2.02 5.02; C9 4.44 -0.91 3.35; H10 4.05 -0.38 2.46; H11 4.84 -0.10 3.99; C12 5.58 -1.77 2.92; H13 6.32 -1.22 2.32; C14 5.89 -3.05 3.18; H15 6.82 -3.43 2.74; C16 5.15 -4.04 4.05; H17 5.86 -4.84 4.32; H18 4.85 -3.58 5.00; C19 3.94 -4.72 3.39; H20 4.29 -5.26 2.49; H21 3.57 -5.52 4.06; O22 1.57 0.93 1.33; Cu(s) -1.10 -0.58 -0.08; Cu(s) 0.24 1.76 0.06; Cu(s) 1.59 -0.60 0.02; Cu(s) 2.88 1.73 0.12"}}, "notes": ["Whatever has over nine atoms other than H is in a wider cell than the rest. Each energy is taken against its own cell's clean slab."], "doubts": ["Some of these results are doubtful; see the notes after them."], "notes_on_the_results": {"doubts": ["On a rigid slab the saddle has no imaginary mode, so its lowest one is left out of the rates."]}, "run_times": ["a search for a fragment's poses with the learned potential PET-MAD (122 atoms): 956 s on 16 vCPUs (AMD EPYC).", "a search for a step's saddles with the learned potential PET-MAD (122 atoms): 6,867 s on 16 vCPUs (Intel Xeon).", "rev-vdW-DF2 search for a saddle and its ends in our DFT code, with the learned potential PET-MAD choosing the steps, 3 runs (122 atoms): 1,093 to 7,540 s each on 16 vCPUs (AMD EPYC).", "rev-vdW-DF2 relaxation of a slab in our DFT code (100 atoms): 52 s on 16 vCPUs (AMD EPYC).", "rev-vdW-DF2 single point on a slab in our DFT code, with a search for lower electronic states, 3 runs (100 to 122 atoms): 39 to 812 s each on 16 vCPUs (AMD EPYC, Intel Xeon).", "r²SCAN+rVV10 single point on a slab in our DFT code, with a search for lower electronic states, 2 runs (100 to 122 atoms): 264 to 536 s each on 16 vCPUs (AMD EPYC, Intel Xeon).", "optB88-vdW single point on a slab in our DFT code, with a search for lower electronic states, 2 runs (100 to 122 atoms): 98 to 194 s each on 16 vCPUs (AMD EPYC, Intel Xeon).", "RPBE single point on a slab in our DFT code, with a search for lower electronic states, 2 runs (100 to 122 atoms): 118 to 150 s each on 16 vCPUs (Intel Xeon).", "searches for saddles and their ends with a learned potential, and not DFT (122 atoms): 19 s on one shared H100.", "rev-vdW-DF2 relaxation of a held top in our DFT code, with the learned potential PET-MAD choosing the steps, 2 runs (122 atoms): 110 to 182 s each on 16 vCPUs (Intel Xeon).", "rev-vdW-DF2 force constants of an adsorbate by finite differences in our DFT code, 4 runs (122 atoms): 764 to 1,111 s each on 16 vCPUs (AMD EPYC)."]}